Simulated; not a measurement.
{"formula": "Cs2Cu(CO3)2", "space_group": "Fdd2", "property": "refractive index and optical absorption", "method": {"name": "r²SCAN by independent particles, moved to HSE06's gap, without excitons, local fields, phonons or spin–orbit coupling", "program": "dft", "known_error": "We have no test on magnets, and in our tests on 54 other crystals with direct gaps over 1.2 eV, it missed the refractive index measured below the gap by 3% on average."}, "notes": ["The onsets share the error of HSE06's gap. In our tests on nine magnetic oxides of copper, HSE06's gap was always wider than the measured one, by 1.4 eV on average.", "Coordinates of k are in the reciprocal axes of the conventional cell.", "The remaining notes are on the crystal's structure and ground state.", "r²SCAN can choose the wrong magnetic order, or give one to a crystal that really has none."], "caution": "Some of these results are doubtful; see the notes after them.", "values": {"refractive_index_at_long_wavelengths": 1.64, "electronic_permittivity": 2.67, "refractive_index_at_589_nm": 1.67, "refractive_index_at_589_nm_by_polarisation": {"along a": 1.6, "along b": 1.77, "along c": 1.64}, "birefringence_at_long_wavelengths": 0.141, "birefringence_at_589_nm": 0.165, "abbe_number": 21, "onset_of_direct_absorption_at_1_per_μm_eV": 3.68, "onset_above_band_gap_eV": 0.06, "onset_of_direct_absorption_at_10_per_μm_eV": 3.68, "direct_absorption_at_589_nm_per_μm": 0, "efficiency_of_an_ideal_solar_cell_0.5_μm_thick_by_direct_absorption_percent": 0.5}, "structure": {"cell": {"a": 12.256, "b": 17.932, "c": 6.986}, "sites": [["Cs", "16b", 0.0813, 0.2006, 0], ["Cu", "8a", 0, 0, 0.3142], ["C", "16b", 0.0889, 0.1283, 0.4902], ["O", "16b", 0.065, 0.0992, 0.6485], ["O", "16b", 0.082, 0.0911, 0.3298], ["O", "16b", 0.1196, 0.1975, 0.4729]], "relaxed_in": "r²SCAN", "starting_structure": "a guess, made by putting other elements into another crystal's structure, and relaxing or resizing it with learned potentials"}, "ground_state": {"method": "r²SCAN", "program": "dft", "energy_above_hull_meV_per_atom": 0, "magnetic_order": "antiferromagnetic"}, "notes_on_the_results": {"notes": ["Every transition is moved up by 2.12 eV, which makes the least direct gap 3.68 eV, as in HSE06. The band gap in HSE06 is 3.62 eV, and without phonons nothing is absorbed between the two.", "The transition across r²SCAN's least direct gap, at a point near k = (1, 0, 0.36), is weak: its Kane energy 2|p|²/m is 0.15 eV, as a mean over polarisations (0.27 along a, 0.19 along b and 0.00 along c). No transition at that point up to 3.0 eV higher has a mean Kane energy of 1 eV. But absorption is strong just above that gap, so the transition across the least direct gap doesn't describe the edge.", "Up to 11 eV, the mean ε₂, smoothed by 0.1 eV, has 5 peaks, of which the lowest in energy and the most prominent are 1.5 at 4.1 eV, 0.63 at 4.6 eV, 0.90 at 5.9 eV and 3.2 at 9.8 eV.", "The shift exceeds the gap that it corrects, so the strength of the absorption near the edge is uncertain. Where that absorption is strong, the index is uncertain too, even at long wavelengths. In a magnet one shift for all transitions is crude, and those within an ion's own shell, which colour many such crystals, are missing. Local fields, which are strong in a molecule or a molecular ion, would lower the index most along its bonds, and can halve the birefringence, though they hardly changed a carbonate's.", "The remaining notes are on the crystal's structure and ground state.", "Without a U, the gap in r²SCAN of a compound with moments on an open d shell can be several times too narrow."]}, "run_times": {"this_property": ["HSE06 single point with band energies (22 atoms, 3×3×3 k-mesh, bands at 6 k-points, spin-polarised): 70 s on 16 vCPUs (AMD EPYC).", "r²SCAN single point with independent-particle optics (22 atoms, 108 k-points, 54-point k-mesh for the optics, 158 bands, k·p interpolation between the k-points, spin-polarised): 90 s on 16 vCPUs (Intel Xeon).", "r²SCAN single point with independent-particle optics (22 atoms, 108 k-points, 1 k-point for the optics, 34 empty bands, spin-polarised): 48 s on 16 vCPUs (AMD EPYC).", "Together these used 55 vCPU-minutes."]}}